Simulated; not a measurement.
{"formula": "Ca3NiSb3", "space_group": "C2/m", "property": "plasma frequency and Fermi velocity", "method": {"name": "r²SCAN+rVV10", "program": "The DFT code and BoltzTraP2 26.3.1", "known_error": "In our tests on 28 metals, its plasma frequencies missed the measured ones by 13% in the median and were mostly too high, most of all in the magnets Fe and FeSn, at 1.7 and 2.6 times the measured."}, "notes": ["BoltzTraP2 interpolated the bands from 481 irreducible k-points. The sums over the Fermi surface are at 300 K, without spin–orbit coupling. The plasma frequency is Drude's, unscreened. All electrons are taken to have one mean free path λ, which isn't calculated. Correlations that make electrons heavier are left out."], "values": {"plasma_frequency_eV": 2.39, "rms_fermi_velocity_1e5_m_per_s": 3.84, "resistivity_times_mean_free_path_1e-16_ohm_m2": 35.2, "lowest_plasma_frequency_eV": 1.82, "highest_plasma_frequency_eV": 2.96, "resistivity_times_mean_free_path_along_best_axis_1e-16_ohm_m2": 24.7, "resistivity_times_mean_free_path_along_worst_axis_1e-16_ohm_m2": 57.5}, "structure": {"cell": {"a": 11.494, "b": 4.409, "c": 14.865, "beta": 106.66}, "sites": [["Ca", "4i", 0.038, 0, 0.393], ["Ca", "4i", 0.0664, 0, 0.9126], ["Ca", "4i", 0.2595, 0, 0.2329], ["Ni", "4i", 0.2665, 0, 0.6013], ["Sb", "4i", 0.3398, 0, 0.9212], ["Sb", "4i", 0.3414, 0, 0.4506], ["Sb", "4i", 0.4443, 0, 0.7521]], "relaxed_in": "r²SCAN+rVV10", "starting_structure": "a calculated one from the Alexandria database"}, "ground_state": {"method": "r²SCAN+rVV10", "program": "dft", "energy_above_hull_meV_per_atom": 83, "magnetic_order": "none"}, "notes_on_the_results": {"notes": ["The plasma frequency is 2.96 eV along b, 2.27 at 2° from [10−1] and 1.82 at 17° from [101], with a root mean square of 2.39. On their own k-mesh, these sums have 0.38 states per eV and atom at the Fermi level.", "The resistivity times λ is 24.7 × 10⁻¹⁶ Ω m² along b, 36.7 along [10−1] and 57.5 at 15° from [101], with a harmonic mean of 35.2."]}, "run_times": {"this_property": ["r²SCAN+rVV10 single point with band energies, 5 runs (14 atoms, 144 k-points): from 20 s (bands at 198 k-points) to 2.6 min (bands at 320 k-points) on 16 vCPUs, summing to 5.4 min.", "BoltzTraP2, band interpolation and Boltzmann transport, 3 runs (14 atoms, 7 bands): from 2 s (82 irreducible k-points) to 4 s (481 irreducible k-points) on 4 vCPUs (AMD EPYC), summing to 9 s.", "Together these used 87 vCPU-minutes."]}}